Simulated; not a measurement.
{"formula": "ThFe2Si2", "space_group": "I4/mmm", "property": "altermagnetism and spin splitting", "method": {"name": "r²SCAN", "program": "our DFT code", "known_error": "Its classing of a given order agreed with a second analysis for all 137 antiferromagnets in our tests, so it is as sure as the calculated order and structure."}, "notes": ["In the calculated order, spins are opposed in half of the Fe–Fe pairs at 2.87 Å and in all at 4.06 Å. The real crystal's pattern can be another.", "The values leave out spin–orbit coupling.", "The remaining notes are on the crystal's structure and ground state.", "r²SCAN can give a metal moments that are too large, or that the real one lacks, and can choose the wrong order."], "caution": "The crystal's structure or ground state is in some doubt; see the notes after the results.", "values": {"is_altermagnet": false, "largest_spin_moment_within_a_sphere_μB": 2.31}, "structure": {"cell": {"a": 4.056, "c": 9.99}, "sites": [["Th", "2a", 0, 0, 0], ["Fe", "4d", 0, 0.5, 0.25], ["Si", "4e", 0, 0, 0.3723]], "relaxed_in": "r²SCAN", "starting_structure": "a calculated one from the Materials Project"}, "ground_state": {"method": "r²SCAN", "program": "our DFT code", "energy_above_hull_meV_per_atom": 0, "magnetic_order": "antiferromagnetic"}, "repeats": [{"of": "an analysis of altermagnetism", "report": ["VASP calculated it again in r²SCAN, from its magnetic order and with no atom moved. The largest moment in an atom's sphere is 2.32 μB, where it was 2.31.", "Spin symmetry: it isn't an altermagnet, since a translation takes one spin's atoms to the other's, which makes the two spins' bands the same at every k-point. None of the orders that the ground state searched is one.", "VASP made no search of its own for magnetic orders."], "run_times": {"this_calculation": ["VASP, r²SCAN single point (10 atoms, 36 k-points, spin-polarised, light settings): 4.8 min on 4 vCPUs (AMD EPYC).", "VASP, r²SCAN single point (10 atoms, 288 k-points, spin-polarised): 8.9 min on 16 vCPUs (Intel Xeon).", "Together these used 2.7 vCPU-hours."]}}], "notes_on_the_results": {"notes": ["It isn't an altermagnet, since a translation takes one spin's atoms to the other's, which makes the two spins' bands the same at every k-point. None of the orders that were searched is one.", "The remaining notes are on the crystal's structure and ground state.", "In its magnetic order, a distortion strains the crystal by up to 1.4%, which is averaged out in the structure that is given."]}}